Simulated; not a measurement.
{"material": "amorphous Sb₅₅As₉Se₁₉Te₁₇", "family": "selector and phase-change alloys", "design": {"base": "Sb", "second": "Se", "second_percent": 19, "third": "As", "third_percent": 9, "fourth": "Te", "fourth_percent": 17}, "nominal_atomic_percent": {"As": 9.0, "Sb": 55.0, "Se": 19.0, "Te": 17.0}, "method": "One cell of this glass, which learned potentials quenched from the melt and DFT then relaxed. One cell's values scatter about the glass's. The melts were cooled under a load, which was chosen to bring six trial glasses near their measured densities. So fast a quench leaves more disorder than a real glass has, and the composition may really crystallise or unmix. The cells were relaxed in r²SCAN+rVV10 at one k-point, without spin, first by VASP and then more tightly by our DFT code, which moved this cell's atoms by up to 0.88 Å. The density, the neighbours, the spectrum and HSE06's levels are our DFT code's, of the cells as it left them. The moduli, the formation energy and any dielectric constant are VASP's, of the cells as VASP had left them. A cell counts as relaxed if no force is over 0.15 eV/Å. A learned potential proposes how the ions follow a strain or a field, and directions in which it slides are pinned. That can leave one cell's modulus a fifth too high. The moduli are Voigt's averages, an upper bound. Neighbours are counted within 0.4 Å of the sum of their covalent radii but not across four-membered rings, and their means are over the atoms. The mean bond length averages each kind of bond's median. The formation energy is from the elements' crystals and molecules, whose runs had their own cutoff and k-meshes, with no correction. The electrons' responses are plain r²SCAN's. The spectrum is our DFT code's, of independent electrons on a 2×2×2 mesh, with the empty bands raised by HSE06's shift. Tauc's line is fitted where α is 100,000 to 400,000 per cm. The index is at 1550 nm, from that spectrum alone. The index leaves out the defects' absorption, below the Tauc gap or under 0.25 eV in r²SCAN. A nearly gapless cell's index can be a fifth from the others'. In plain r²SCAN this cell's gap is 0.50 eV at Γ, but 0.36 eV on the spectrum's mesh, so a gap at Γ overstates its band gap.", "check_against_measurements": {"summary": "Against measurements on chalcogenide films and glasses, this method's mean error, and its root-mean-square error in a change, were: density 3% low and 4% (32 cases, and 1 with no value); Young's modulus 14% low and 20% (32 cases); index 7% high and 11% (18 cases); dielectric constant κ 4% high and 24% (8 cases, and 2 with no value); Tauc gap 22% low and 29% (27 cases). Over amorphous materials of all sorts, they were 1% high and 2% for 50 bond lengths, and 1% high and 13% for 53 coordination numbers. Between like materials the Tauc gap did no better than predicting no change. There were too few cases to judge dielectric constant κ. No formation energy or thermal conductivity was compared. The check didn't have our DFT code's relaxation, spectra and levels, so the errors with those are untested.", "properties": {"density": {"bar": "met", "least_change_taken_as_resolved": "10%"}, "Young's modulus": {"bar": "missed, with an error in a change of 20%, against a bar of 13% and 44% for predicting no change", "least_change_taken_as_resolved": "22%"}, "refractive index": {"bar": "missed, with an error in a change of 11%, against a bar of 3.5% and 22% for predicting no change", "least_change_taken_as_resolved": "13%"}, "mean bond length": {"bar": "missed, with an error in a change of 2.7% among films, against a bar of 2% and 22% for predicting no change", "least_change_taken_as_resolved": "4%"}, "mean coordination number": {"bar": "missed, with an error in a change of 13% (15% among films), against a bar of 10% and 69% for predicting no change", "least_change_taken_as_resolved": "17%"}}, "failed": {"Tauc gap, between like materials": "an error in a change of 29%, against a bar of 9% and 24% for predicting no change"}}, "atoms_in_the_cell": {"As": 9, "Sb": 55, "Se": 19, "Te": 17}, "density_g_per_cm3": 5.679, "youngs_modulus_gpa": null, "mean_coordination": 2.74, "mean_bond_length_angstrom": 2.772, "formation_energy_ev_per_atom": 0.007, "refractive_index": 4.956, "tauc_gap_ev": 0.555, "bulk_modulus_gpa": null, "shear_modulus_gpa": null, "hse06_gap_between_levels_at_gamma_ev": 0.704, "failures": ["It gave no response to a field. As VASP had left it, its gap in r²SCAN is under 0.25 eV, which is too narrow for a finite field."], "structure_from_the_learned_potential": {"cubic_cell_side_angstrom": 14.569, "positions_angstrom": {"As": [[0.71, 13.61, 7.188], [8.901, 5.399, 10.446], [7.325, 3.982, 11.708], [3.226, 11.289, 7.792], [2.802, 0.391, 7.607], [10.875, 11.935, 12.121], [7.838, 9.045, 10.318], [4.324, 3.172, 2.758], [4.379, 9.637, 9.103]], "Sb": [[1.458, 9.694, 6.697], [2.747, 2.942, 8.574], [2.542, 4.569, 1.374], [6.158, 2.677, 0.831], [11.769, 4.398, 10.855], [9.203, 7.161, 12.508], [11.514, 8.622, 11.582], [14.005, 12.029, 0.364], [11.049, 14.106, 13.644], [6.53, 8.967, 3.048], [7.676, 1.335, 11.297], [2.205, 5.88, 12.094], [12.115, 4.791, 5.291], [10.161, 9.857, 9.252], [4.515, 5.709, 5.731], [3.527, 1.874, 11.173], [9.348, 11.027, 2.944], [8.757, 1.292, 6.323], [8.777, 10.866, 13.355], [4.595, 6.889, 2.229], [13.854, 2.545, 2.695], [0.718, 6.773, 3.577], [1.046, 11.92, 4.92], [6.545, 11.131, 9.229], [11.739, 12.784, 3.1], [10.167, 3.462, 2.282], [4.032, 13.873, 9.859], [0.738, 5.254, 7.45], [7.293, 6.9, 8.791], [0.782, 1.666, 10.33], [5.342, 11.369, 6.097], [3.062, 7.03, 7.89], [13.287, 8.319, 14.05], [6.499, 2.375, 4.867], [5.014, 14.518, 5.996], [3.237, 9.931, 11.476], [14.118, 10.128, 8.897], [13.005, 10.656, 4.59], [8.817, 9.657, 6.42], [9.5, 5.86, 6.088], [3.044, 0.801, 2.22], [3.606, 8.747, 0.234], [5.46, 12.065, 0.202], [2.527, 10.552, 2.456], [11.284, 13.729, 5.893], [9.386, 12.764, 10.103], [8.948, 3.139, 13.645], [12.914, 6.866, 9.809], [4.838, 5.692, 9.789], [6.167, 8.534, 5.921], [10.491, 1.568, 11.642], [9.148, 3.635, 7.938], [14.361, 12.927, 9.796], [13.701, 0.895, 6.075], [8.631, 7.034, 2.345]], "Se": [[1.925, 12.583, 0.815], [12.158, 11.502, 7.032], [10.92, 2.334, 4.508], [4.446, 7.411, 11.93], [10.991, 7.332, 8.161], [2.075, 12.581, 11.132], [14.434, 10.378, 12.982], [12.023, 2.05, 0.955], [8.011, 5.024, 4.044], [10.293, 8.898, 4.439], [1.203, 8.612, 10.459], [1.138, 2.171, 0.839], [14.487, 0.181, 3.676], [5.745, 4.05, 7.35], [7.529, 1.319, 2.592], [1.02, 6.822, 14.199], [3.629, 4.245, 13.615], [2.884, 8.047, 4.281], [6.135, 9.499, 0.044]], "Te": [[8.35, 12.295, 5.561], [2.011, 4.106, 5.149], [6.192, 12.419, 11.809], [11.963, 5.732, 2.594], [6.814, 5.878, 0.485], [6.686, 0.388, 8.275], [10.984, 5.312, 13.713], [14.265, 9.184, 2.163], [4.928, 12.098, 3.187], [13.744, 7.324, 5.93], [11.379, 14.453, 9.133], [14.283, 3.603, 12.068], [4.463, 0.499, 14.38], [13.818, 14.233, 13.148], [10.485, 9.446, 0.643], [11.976, 3.293, 8.159], [8.135, 12.995, 0.62]]}}, "structure_relaxed_by_dft": {"cubic_cell_side_angstrom": 14.779, "positions_angstrom": {"As": [[0.868, 13.687, 7.149], [9.115, 5.639, 10.633], [7.54, 4.222, 11.907], [3.648, 11.397, 7.869], [2.547, 0.729, 6.506], [11.408, 11.842, 13.015], [7.94, 9.33, 11.058], [4.39, 3.713, 2.674], [4.887, 9.707, 9.087]], "Sb": [[1.908, 9.764, 6.589], [2.485, 2.627, 8.412], [2.665, 4.979, 1.075], [6.099, 2.768, 0.852], [11.976, 4.326, 10.777], [9.855, 7.356, 12.643], [12.135, 8.681, 11.42], [14.394, 12.164, 0.391], [11.429, 14.236, 14.217], [6.718, 9.121, 2.91], [8.179, 1.655, 12.486], [2.168, 5.973, 11.938], [12.001, 5.062, 5.896], [10.204, 9.903, 9.606], [4.769, 5.889, 5.759], [3.136, 1.625, 11.031], [9.256, 11.216, 3.653], [8.662, 1.32, 6.33], [9.111, 10.815, 13.97], [4.884, 7.19, 1.798], [13.904, 2.732, 3.139], [0.955, 6.652, 3.53], [1.084, 12.019, 5.003], [6.894, 11.392, 9.653], [11.723, 12.901, 3.536], [10.487, 3.668, 2.506], [3.769, 13.914, 9.735], [0.976, 5.316, 7.449], [7.307, 7.275, 9.414], [0.432, 1.385, 10.078], [5.281, 11.669, 5.757], [3.304, 7.035, 7.973], [13.766, 8.565, 14.26], [6.554, 2.559, 4.806], [5.089, 14.714, 6.098], [3.514, 9.935, 11.4], [14.661, 9.904, 8.71], [13.222, 10.736, 4.785], [8.632, 8.715, 6.739], [9.199, 5.648, 6.263], [3.033, 1.359, 2.45], [3.448, 9.158, 0.232], [5.406, 12.677, 14.72], [2.864, 10.922, 2.49], [11.424, 13.793, 6.267], [9.762, 12.403, 11.017], [8.679, 4.009, 14.285], [13.229, 6.675, 9.645], [4.981, 5.534, 9.838], [6.01, 8.556, 5.614], [10.956, 1.379, 12.088], [8.809, 3.525, 8.186], [14.598, 12.642, 9.549], [13.842, 0.692, 6.188], [8.856, 7.36, 2.139]], "Se": [[1.997, 12.917, 1.01], [12.353, 11.526, 7.215], [11.169, 2.442, 4.685], [4.318, 7.468, 12.215], [11.417, 7.124, 7.886], [1.95, 12.568, 11.074], [0.263, 10.545, 13.223], [12.337, 2.415, 1.095], [7.919, 4.836, 4.161], [10.262, 9.007, 4.667], [1.351, 8.729, 10.548], [1.085, 2.641, 1.231], [14.483, 0.215, 3.693], [5.912, 4.208, 7.649], [7.378, 1.324, 2.623], [0.429, 6.414, 13.883], [3.402, 4.224, 13.494], [3.201, 7.885, 4.127], [5.721, 10.11, 14.204]], "Te": [[8.122, 11.822, 6.379], [1.933, 4.129, 5.056], [5.776, 13.189, 11.553], [12.142, 5.924, 3.114], [7.176, 6.959, 14.658], [6.715, 0.439, 8.311], [11.277, 5.309, 13.953], [0.053, 9.288, 2.153], [5.158, 12.673, 2.777], [14.368, 7.398, 5.89], [11.022, 14.571, 9.745], [14.482, 3.432, 11.822], [4.173, 0.942, 14.655], [14.17, 14.432, 13.519], [10.57, 9.552, 1.281], [11.802, 2.906, 8.337], [8.223, 13.225, 0.348]]}}, "structure_as_vasp_had_left_it": {"cubic_cell_side_angstrom": 14.704, "positions_angstrom": {"As": [[1.009, 13.73, 7.22], [9.038, 5.589, 10.623], [7.454, 4.205, 11.965], [3.53, 11.336, 7.856], [2.622, 0.936, 6.5], [11.172, 11.924, 12.596], [7.956, 9.27, 10.82], [4.387, 3.46, 2.777], [4.703, 9.616, 9.096]], "Sb": [[1.709, 9.79, 6.68], [2.602, 2.76, 8.488], [2.58, 4.686, 1.249], [6.302, 2.701, 0.991], [11.87, 4.312, 10.909], [9.568, 7.301, 12.693], [11.857, 8.644, 11.487], [14.164, 12.173, 0.314], [11.213, 14.242, 13.941], [6.674, 8.975, 2.865], [7.641, 1.529, 11.758], [2.04, 5.896, 12.106], [12.183, 4.841, 5.446], [10.196, 9.969, 9.401], [4.728, 5.81, 5.813], [3.099, 1.623, 11.092], [9.41, 11.217, 3.268], [8.698, 1.313, 6.532], [9.002, 10.864, 13.736], [4.647, 7.077, 1.986], [13.989, 2.567, 2.904], [0.887, 6.889, 3.574], [1.166, 12.069, 5.027], [6.726, 11.305, 9.55], [11.838, 12.916, 3.352], [10.395, 3.466, 2.367], [3.722, 13.822, 9.78], [0.895, 5.271, 7.471], [7.32, 7.174, 9.199], [0.41, 1.5, 10.014], [5.374, 11.544, 5.791], [3.208, 7.05, 7.971], [13.437, 8.489, 14.13], [6.464, 2.342, 5.003], [5.146, 0.003, 6.343], [3.365, 9.841, 11.409], [14.382, 10.07, 8.832], [13.223, 10.787, 4.754], [8.759, 9.148, 6.563], [9.554, 5.877, 6.128], [3.135, 1.06, 2.325], [3.406, 8.985, 0.18], [5.416, 12.386, 0.058], [2.608, 10.782, 2.432], [11.439, 13.841, 6.123], [9.621, 12.651, 10.577], [9.011, 3.256, 13.921], [13.068, 6.679, 9.774], [4.925, 5.604, 9.866], [6.066, 8.597, 5.608], [10.49, 1.524, 11.927], [9.125, 3.734, 8.037], [14.472, 12.794, 9.696], [13.892, 0.766, 6.18], [8.685, 6.971, 2.26]], "Se": [[1.892, 12.837, 0.886], [12.241, 11.569, 7.163], [11.105, 2.358, 4.594], [4.285, 7.372, 12.119], [11.193, 7.286, 8.138], [1.916, 12.517, 11.173], [0.048, 10.475, 13.132], [12.277, 2.093, 1.04], [8.15, 4.946, 4.032], [10.306, 9.01, 4.464], [1.235, 8.64, 10.474], [1.163, 2.262, 1.0], [14.608, 0.164, 3.724], [5.936, 4.238, 7.578], [7.435, 1.164, 2.804], [0.757, 6.686, 14.216], [3.508, 4.254, 13.576], [3.04, 8.179, 4.323], [5.814, 9.835, 14.283]], "Te": [[8.295, 12.035, 6.105], [2.175, 4.214, 5.093], [5.683, 12.948, 11.619], [12.176, 5.723, 2.756], [6.833, 6.222, 0.241], [6.811, 0.559, 8.611], [11.312, 5.359, 13.776], [14.493, 9.291, 2.192], [5.007, 12.432, 2.913], [14.029, 7.304, 5.961], [11.184, 0.004, 9.429], [14.328, 3.345, 11.991], [4.454, 0.85, 14.515], [13.962, 14.346, 13.217], [10.626, 9.631, 0.989], [12.005, 3.083, 8.261], [8.166, 13.169, 0.449]]}}, "notes_on_the_results": {"why_null": "Values of youngs_modulus_gpa, bulk_modulus_gpa and shear_modulus_gpa that aren't known to be sound are left out."}, "run_times": ["melt and quench on a learned NEP in LAMMPS, and an anneal on PET-MAD-S 1.6, 6 runs (100 atoms): 1,033 to 1,363 s each on 4 vCPUs (AMD EPYC).", "r²SCAN+rVV10 relaxation in our DFT code, 6 runs (100 atoms): 115 to 515 s each on 8 vCPUs (AMD EPYC, Intel Xeon).", "r²SCAN optical spectrum and HSE06 levels in our DFT code, 6 runs (100 atoms): 117 to 164 s each on 16 vCPUs (AMD EPYC)."]}